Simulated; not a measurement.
{"formula": "Sc4FeAu", "space_group": "C2/c", "property": "Bader charges", "method": {"name": "r²SCAN, with Bader's analysis of the density", "program": "our DFT code", "known_error": "In our tests on over 100 crystals, our DFT code's and VASP's mean charges of an element differed by 0.01 e in the median, and by about 0.3 e at most, in perchlorates, where our DFT code's match a calculation with all the electrons."}, "notes": ["Sites are numbered by element in the order of the structure's list, and are given only where an element's atoms differ by 0.05 e or more.", "A Bader charge is not an oxidation state: in a salt it's usually smaller, and in an alloy it also counts how the atoms share the space.", "Our own script averages the atoms' charges, and gives any maximum of the density on a bond between two like atoms of a non-metal or metalloid to those atoms.", "The values leave out spin–orbit coupling.", "The remaining notes are on the crystal's structure and ground state.", "r²SCAN puts the magnetic metals Cr, Fe and Co too low in energy beside many of their compounds, so one that has been made can seem unstable, most of all where that element is among its competing phases.", "r²SCAN can give a metal moments that are too large, or that the real one lacks, and can choose the wrong order."], "caution": "Some of these results are doubtful; see the notes after them.", "values": {"mean_charges_e": null}, "structure": {"cell": {"a": 7.91, "b": 11.727, "c": 5.539, "beta": 106.05}, "sites": [["Sc", "8f", 0.1048, 0.1731, 0.0431], ["Sc", "8f", 0.2099, 0.4232, 0.3989], ["Fe", "4e", 0, 0.0012, 0.25], ["Au", "4e", 0, 0.63, 0.25]], "relaxed_in": "r²SCAN", "starting_structure": "a calculated one from the Alexandria database"}, "ground_state": {"method": "r²SCAN", "program": "our DFT code", "energy_above_hull_meV_per_atom": 101, "magnetic_order": "antiferromagnetic"}, "notes_on_the_results": {"notes": ["A run for this analysis departs from the ground state's: the energy differs by over 25 meV per atom and a moment differs by 1.52 μB. So one of the two isn't converged, or they are in different states. For that reason its figures, which follow, don't count as the crystal's values.", "Bader charges, in e, as each element's mean: Sc +1.28, Fe −2.36 and Au −2.74.", "Where an element's atoms differ, their charges by site are: Sc1 +1.18 and Sc2 +1.37.", "The atoms' regions have mean volumes, in Å³, of: Sc 14.3, Fe 26.4 and Au 39.9."]}, "run_times": {"this_property": ["Our DFT code, r²SCAN single point with Bader charges (24 atoms, 216 k-points, spin-polarised): 3.6 min on 16 vCPUs (AMD EPYC)."]}}